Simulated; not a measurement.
{"series": "Capture at the levels of Ga_Sn in rutile SnO₂", "what_changes": "the charge", "about": "These values are gathered from the members' own records, and the series may have further members that aren't given here. A pair of members is compared in the methods that have both. The methods disagree on it if two put it in opposite orders, each by more than any stated margin, and it's otherwise too close to tell if one is within that margin. Signs are counted likewise. A percentage is null where the mean size is within the margin. Agreement between methods doesn't show that they're right.", "quantities": [{"quantity": "the level above the valence band, in eV", "methods_and_checks": ["DFT, in supercells of 120 to 224 sites, with the screened hybrid HSE06, r²SCAN with 1/ε∞ of exact exchange (DD-r²SCAN), the middle-range hybrid HISS and plain r²SCAN. Each has its own band edges and its own curves, along the line between the two charges' minima. A small v is a vacancy. HSE06's levels passed their lab check, missing 55 measured ones, mostly in Si, Ge and GaN, by 0.13 eV on average (10% of the gap), while HISS's and r²SCAN's failed it. HSE06's differences within a host missed by 0.14 eV, nearly their own mean size, its only three in oxides were about 0.4 eV too shallow, and no gate oxide or silicon nitride was checked."], "members": [{"member": "(+1/0)", "note": "Its own record has further notes.", "DD-r²SCAN": 1.08, "HISS": 1.09}, {"member": "(0/-1)", "note": "Its own record has further notes.", "HSE06": 0.69, "DD-r²SCAN": 1.36, "HISS": 1.37}]}, {"quantity": "the mean of the two charges' relaxation energies, in eV", "methods_and_checks": ["DFT, in supercells of 120 to 224 sites, with the screened hybrid HSE06, r²SCAN with 1/ε∞ of exact exchange (DD-r²SCAN), the middle-range hybrid HISS and plain r²SCAN. Each has its own band edges and its own curves, along the line between the two charges' minima. A small v is a vacancy. These missed their lab check: 20 in HSE06, mostly in GaN, were too large by 0.17 eV on average (53% of their mean), as an offset and not a factor, though changes within a host were good to 28%."], "members": [{"member": "(+1/0)", "note": "Its own record has further notes. HSE06's and DD-r²SCAN's rest on an extended curve.", "HSE06": 1.25, "DD-r²SCAN": 1.37, "HISS": 1.47}, {"member": "(0/-1)", "note": "Its own record has further notes. HSE06's and r²SCAN's rest on an extended curve.", "HSE06": 1.18, "DD-r²SCAN": 1.23, "HISS": 1.42, "r²SCAN": 0.32}], "agreement": {"margin": 0.03, "all methods": {"on_each_member's_sign": {"agree": 2, "disagree": 0}, "on_each_pair's_order": {"disagree": 0}}, "DD-r²SCAN against HSE06": {"on_each_member's_sign": {"agree": 2, "disagree": 0}, "on_each_pair's_order": {"disagree": 0}, "mean_difference": 0.085, "mean_absolute_difference_as_percent_of_the_mean_size": 7.0, "mean_absolute_difference_in_changes_between_members_as_percent_of_their_mean_size": 100.0}, "HISS against HSE06": {"on_each_member's_sign": {"agree": 2, "disagree": 0}, "on_each_pair's_order": {"disagree": 0}, "mean_difference": 0.23, "mean_absolute_difference_as_percent_of_the_mean_size": 18.9, "mean_absolute_difference_in_changes_between_members_as_percent_of_their_mean_size": 28.6}}}, {"quantity": "the classical barrier to capturing an electron, in eV, where the level is in the gap and the curves give one under 2.5", "methods_and_checks": ["DFT, in supercells of 120 to 224 sites, with the screened hybrid HSE06, r²SCAN with 1/ε∞ of exact exchange (DD-r²SCAN), the middle-range hybrid HISS and plain r²SCAN. Each has its own band edges and its own curves, along the line between the two charges' minima. A small v is a vacancy. These missed their lab check: half of 16 in HSE06 were 0.12 to 2.3 eV where the measured activation energy is under 0.09, so a high one doesn't show that the real capture is slow."], "members": [{"member": "(+1/0)", "note": "Its own record has further notes. HSE06's and DD-r²SCAN's rest on an extended curve."}, {"member": "(0/-1)", "note": "Its own record has further notes. r²SCAN's rests on an extended curve."}]}, {"quantity": "the classical barrier to capturing a hole, in eV, where the level is in the gap and the curves give one under 2.5", "methods_and_checks": ["DFT, in supercells of 120 to 224 sites, with the screened hybrid HSE06, r²SCAN with 1/ε∞ of exact exchange (DD-r²SCAN), the middle-range hybrid HISS and plain r²SCAN. Each has its own band edges and its own curves, along the line between the two charges' minima. A small v is a vacancy. These missed their lab check: half of 16 in HSE06 were 0.12 to 2.3 eV where the measured activation energy is under 0.09, so a high one doesn't show that the real capture is slow."], "members": [{"member": "(+1/0)", "note": "Its own record has further notes. HSE06's and DD-r²SCAN's rest on an extended curve.", "DD-r²SCAN": 0.01, "HISS": 0.02}, {"member": "(0/-1)", "note": "Its own record has further notes. HSE06's, DD-r²SCAN's and r²SCAN's rest on an extended curve.", "HSE06": 0.04, "DD-r²SCAN": 0.0, "HISS": 0.0, "r²SCAN": 0.02}]}]}